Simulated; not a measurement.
{"formula": "Y6In2O", "space_group": "Fm-3m", "property": "surface energy and work function", "of": {"face": "(1 1 1)", "terminations": ["O, with Y3In at 1.40 Å beneath it as cut", "Y3In, with Y3In at 2.81 Å beneath it as cut"]}, "method": {"name": "r²SCAN on a slab", "program": "dft", "known_error": "In our r²SCAN tests on four faces of Fe and Ni, work functions were 0.25 to 1.0 eV too low, and Fe's mean surface energy matched measurement; other magnets' are untested."}, "notes": ["The slab was started in the crystal's magnetic order, and no other was tried at the face.", "The surface stress is rough: in our test on one face of a metal, it went from 0.8 to 1.9 N/m with the mesh and the thickness.", "The cut breaks 14.7 Y–In (3.43 Å), 14.7 Y–Y (3.42 Å) and 7.4 Y–O (2.42 Å) bonds per nm², for the two new faces together.", "The slab's two sides differ, so its energy and stress are their means, and any pair of numbers is in the order of the terminations.", "The slab is bare and stoichiometric. A learned potential (PET-OMat) chose its cut and starting positions, from which r²SCAN relaxed it, with its middle held. A reconstruction may have been missed, and no other thickness was tried."], "caution": "The crystal's structure or ground state is in some doubt; see the notes after the results.", "structure": {"cell": {"a": 9.701}, "sites": [["Y", "24e", 0.2492, 0, 0], ["In", "8c", 0.25, 0.25, 0.25], ["O", "4a", 0, 0, 0]], "relaxed_in": "r²SCAN", "starting_structure": "a calculated one from the Alexandria database", "slab": {"atoms": 18, "thickness_A": 11.2, "surface_cell": {"a": 6.86, "b": 6.86, "gamma": 120.0}}}, "values": {"mean_surface_energy_J_per_m2": 0.89, "work_function_eV": [3.44, 3.41], "mean_tensile_surface_stress_averaged_over_directions_N_per_m": 0.2, "outer_atoms_move_out_from_slab_middle_A": [{"O": -0.46}, {"In": -0.16, "Y": 0.04}]}, "ground_state": {"method": "r²SCAN", "program": "dft", "energy_above_hull_meV_per_atom": 57, "magnetic_order": "ferromagnetic", "kind_of_order_is_decided_in_this_method": false}, "notes_on_the_results": {"notes": ["Another cut of this face gives 0.89 J/m².", "The remaining notes are on the crystal's structure and ground state.", "The magnetic order is undecided, since the lowest states are too close to rank with confidence. DFT often gives a metal weak moments that the real one lacks, so this one's may not be real."]}, "run_times": {"this_property": ["The learned potential PET-OMat, first guess at the structure, which DFT may not use (9 atoms): 8 s on 4 vCPUs (AMD EPYC).", "The learned potential PET-OMat, screening and relaxations of candidate slabs, 3 runs (at most 96 atoms): from 23 s (1 face) to 90 s (7 faces) on 16 vCPUs (AMD EPYC), summing to 2.6 min.", "r²SCAN relaxation in a fixed cell, 6 runs (spin-polarised, cell with vacuum): from 50 s (18 atoms, 36 k-points, 5 steps) to 4.5 min (27 atoms, 24 k-points, 6 steps) on 16 vCPUs (AMD EPYC), summing to 14 min.", "r²SCAN single point, 9 runs (spin-polarised): from 40 s (9 atoms, 896 k-points) to 3.1 min (36 atoms, 40 k-points, cell with vacuum) on 16 vCPUs (AMD EPYC), summing to 18 min.", "r²SCAN single point (9 atoms, 768 k-points, spin-polarised): 2.7 min on 4 vCPUs (AMD EPYC).", "Together these used 9.4 vCPU-hours.", "These runs were for 6 cuts of its faces together."]}}